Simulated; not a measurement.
{"series": "Loss of X from ZrF3X as a radical, in the gas", "what_changes": "the ligand X", "about": "These values are gathered from the members' own records, and the series may have further members that aren't given here. A pair of members is compared in the methods that have both. The methods disagree on it if two put it in opposite orders, each by more than any stated margin, and it's otherwise too close to tell if one is within that margin. Signs are counted likewise. A percentage is null where the mean size is within the margin. Agreement between methods doesn't show that they're right.", "quantities": [{"quantity": "the reaction's enthalpy at 298 K, in kJ/mol", "methods_and_checks": ["Single points, in Gaussian bases, on PBE0-D3(BJ) structures, with shared vibrational and spin–orbit terms. CCSD(T) is in a triple-zeta basis, with MP2's correction to quadruple zeta. A member may never have been made. The check that follows covers only the members that are marked as within it. On 30 measured transition metals' bond enthalpies (nearly all to F, Cl or methyl, and none of them to Zr or Hf), ωB97M-V is off by a mean of 18 kJ/mol (4.8%), and passes the marks that were set beforehand."], "members": [{"member": "ZrF4 (X = F)", "ωB97M-V": 651.7, "PBE0-D3(BJ)": 638.2, "r²SCAN-D4": 650.7, "ωB97M(2)": 648.6, "CCSD(T)": 650.5}, {"member": "ZrF3Cl (X = Cl)", "ωB97M-V": 495.5, "PBE0-D3(BJ)": 490.5, "r²SCAN-D4": 497.8, "ωB97M(2)": 492.2, "CCSD(T)": 489.7}, {"member": "ZrF3(OH) (X = OH, hydroxo)", "ωB97M-V": 538.8, "PBE0-D3(BJ)": 524.6, "r²SCAN-D4": 526.7, "ωB97M(2)": 538.8, "CCSD(T)": 540.1}], "agreement": {"margin": 4.0, "all methods": {"on_each_member's_sign": {"agree": 3, "disagree": 0}, "on_each_pair's_order": {"agree": 3, "disagree": 0}}, "PBE0-D3(BJ) against ωB97M-V": {"on_each_member's_sign": {"agree": 3, "disagree": 0}, "on_each_pair's_order": {"agree": 3, "disagree": 0}, "mean_difference": -10.9, "mean_absolute_difference_as_percent_of_the_mean_size": 1.9, "mean_absolute_difference_in_changes_between_members_as_percent_of_their_mean_size": 5.9}, "r²SCAN-D4 against ωB97M-V": {"on_each_member's_sign": {"agree": 3, "disagree": 0}, "on_each_pair's_order": {"agree": 3, "disagree": 0}, "mean_difference": -3.6, "mean_absolute_difference_as_percent_of_the_mean_size": 0.9, "mean_absolute_difference_in_changes_between_members_as_percent_of_their_mean_size": 9.2}, "ωB97M(2) against ωB97M-V": {"on_each_member's_sign": {"agree": 3, "disagree": 0}, "on_each_pair's_order": {"agree": 3, "disagree": 0}, "mean_difference": -2.13, "mean_absolute_difference_as_percent_of_the_mean_size": 0.4, "mean_absolute_difference_in_changes_between_members_as_percent_of_their_mean_size": 2.1}, "CCSD(T) against ωB97M-V": {"on_each_member's_sign": {"agree": 3, "disagree": 0}, "on_each_pair's_order": {"agree": 3, "disagree": 0}, "mean_difference": -1.9, "mean_absolute_difference_as_percent_of_the_mean_size": 0.5, "mean_absolute_difference_in_changes_between_members_as_percent_of_their_mean_size": 4.5}}}, {"quantity": "the length of the bond that breaks, in Å", "methods_and_checks": ["Relaxed in PBE0-D3(BJ), in the DFT code. On 33 measured gas-phase bond lengths, PBE0-D3(BJ) is off by a mean of 0.009 Å (0.5%), and passes the marks that were set beforehand."], "members": [{"member": "ZrF4 (X = F)", "PBE0-D3(BJ)": 1.891}, {"member": "ZrF3Cl (X = Cl)", "PBE0-D3(BJ)": 2.342}, {"member": "ZrF3(OH) (X = OH, hydroxo)", "PBE0-D3(BJ)": 1.897}]}]}